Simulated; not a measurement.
{"formula": "CuZn(SO4)2", "space_group": "C2/m", "property": "refractive index and optical absorption", "method": {"name": "r²SCAN by independent particles, moved to HSE06's gap, without excitons, local fields, phonons or spin–orbit coupling", "program": "dft", "known_error": "We have no test on magnets, and in our tests on 54 other crystals with direct gaps over 1.2 eV, it missed the refractive index measured below the gap by 3% on average."}, "notes": ["The onsets share the error of HSE06's gap. In our tests on nine magnetic oxides of copper, HSE06's gap was always wider than the measured one, by 1.4 eV on average.", "The remaining notes are on the crystal's structure and ground state.", "r²SCAN can choose the wrong magnetic order, or give one to a crystal that really has none."], "caution": "Some of these results are doubtful; see the notes after them.", "structure": {"cell": {"a": 7.797, "b": 5.252, "c": 6.52, "beta": 92.27}, "sites": [["Cu", "2a", 0, 0, 0], ["Zn", "2c", 0, 0, 0.5], ["S", "4i", 0.3474, 0, 0.2535], ["O", "4i", 0.2404, 0, 0.062], ["O", "4i", 0.248, 0, 0.4385], ["O", "8j", 0.0409, 0.2689, 0.7461]], "relaxed_in": "r²SCAN", "starting_structure": "a calculated one, made by putting other elements into a structure from the Materials Project or the Crystallography Open Database and relaxing it with the learned potential PET-OMat"}, "values": {"refractive_index_at_long_wavelengths": 1.71, "electronic_permittivity": 2.94, "refractive_index_at_589_nm": 1.74, "refractive_index_at_589_nm_by_polarisation": {"at 11° from b": 1.71, "at 26° from c": 1.72, "at 26° from a": 1.78}, "birefringence_at_long_wavelengths": 0.058, "birefringence_at_589_nm": 0.069, "abbe_number": 35, "onset_of_direct_absorption_at_1_per_μm_eV": 3.57, "onset_above_band_gap_eV": 0.16, "onset_of_direct_absorption_at_10_per_μm_eV": 4.39, "direct_absorption_at_589_nm_per_μm": 0, "efficiency_of_an_ideal_solar_cell_0.5_μm_thick_by_direct_absorption_percent": 0.7}, "ground_state": {"method": "r²SCAN", "program": "dft", "energy_above_hull_meV_per_atom": 17, "magnetic_order": "antiferromagnetic"}, "notes_on_the_results": {"notes": ["Every transition is moved up by 2.45 eV, which makes the least direct gap 3.56 eV, as in HSE06. The band gap in HSE06 is 3.40 eV, and without phonons nothing is absorbed between the two.", "The transition across r²SCAN's least direct gap is weak: its Kane energy 2|p|²/m is 0.01 eV, as a mean over polarisations. No transition at that point up to 3.0 eV higher has a mean Kane energy of 1 eV.", "Some polarisation reaches 1 per μm at 3.56 eV, but from 3.84 to 4.06 eV none does, and only at 4.15 eV do they all. The first polarisation lies at 31° from b and the last at 47° from a, 37° apart. In between, the strongest absorption falls back to 0.00 per μm, at 3.92 eV.", "Up to 11 eV, the mean ε₂, smoothed by 0.1 eV, has peaks of 0.32 at 3.7 eV, 1.0 at 4.6 eV, 0.58 at 6.3 eV and 0.28 at 7.9 eV.", "The shift exceeds the gap that it corrects, so the strength of the absorption near the edge is uncertain. Where that absorption is strong, the index is uncertain too, even at long wavelengths. In a magnet one shift for all transitions is crude, and those within an ion's own shell, which colour many such crystals, are missing.", "A weaker band lies below the main absorption, and the onset at 1 per μm may be either's.", "The remaining notes are on the crystal's structure and ground state.", "The crystal lies 17 meV per atom above another structure of this formula, one built by analogy with a form of CuMgS₂O₈, in space group P2_1/c.", "Without a U, the gap in r²SCAN of a compound with moments on an open d shell can be several times too narrow."]}, "run_times": {"this_property": ["HSE06 single point with band energies (24 atoms, 30 k-points, bands at 8 k-points, spin-polarised): 58 s on 16 vCPUs (AMD EPYC).", "r²SCAN single point with independent-particle optics (24 atoms, 144 k-points, 72-point k-mesh for the optics, 154 bands, k·p interpolation between the k-points, spin-polarised): 82 s on 16 vCPUs (AMD EPYC).", "r²SCAN single point with independent-particle optics (24 atoms, 144 k-points, 1 k-point for the optics, 30 empty bands, spin-polarised): 78 s on 16 vCPUs (AMD EPYC).", "Together these used 58 vCPU-minutes."]}}